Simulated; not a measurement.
{"material": "amorphous Al₆₄Hf₃₆ oxide", "family": "amorphous high-κ oxides", "design": {"base": "Hf", "second": "Al", "second_percent": 64, "third": null, "third_percent": 0, "fourth": null, "fourth_percent": 0, "nitrogen": 0}, "nominal_atomic_percent": {"Al": 23.88, "Hf": 13.43, "O": 62.69}, "method": "One cell of this glass, which learned potentials quenched from the melt and DFT then relaxed. One cell's values scatter about the glass's. Springs kept the hot anions from pairing. So fast a quench leaves more disorder than a real glass has, and the composition may really crystallise or unmix. VASP then calculated the cells in r²SCAN+rVV10 at one k-point, without spin. A cell counts as relaxed if no force is over 0.15 eV/Å. A learned potential proposes how the ions follow a strain or a field, and directions in which it slides are pinned. That can leave one cell's modulus a fifth too high. The moduli are Voigt's averages, an upper bound. Neighbours are counted within 1.32 times the cation's usual distance to its three nearest anions, and their means are over the cations. The mean bond length averages each kind of bond's median. The formation energy is from the elements' crystals and molecules, whose runs had their own cutoff and k-meshes, with no correction. The electrons' responses are plain r²SCAN's. The spectrum is of independent electrons on a finer mesh, with the empty bands raised by HSE06's shift. Tauc's line is fitted where α is 30,000 to 200,000 per cm, and no gap is given where it ends well below the cells' lowest transitions. The index is at 633 nm, from ε∞ in a finite field, with that spectrum's dispersion.", "check_against_measurements": {"summary": "Against measurements on dense films and bulk glasses of oxides and oxynitrides, this method's mean error, and its root-mean-square error in a change, were: density 1% low and 5% (45 cases); Young's modulus 18% low and 21% (29 cases); index 1% high and 3% (34 cases); dielectric constant κ 3% low and 37% (76 cases); Tauc gap 13% low and 23% (31 cases, and 1 with no value). Over amorphous materials of all sorts, they were 1% high and 2% for 50 bond lengths, and 1% high and 13% for 53 coordination numbers. No formation energy or thermal conductivity was compared.", "properties": {"density": {"bar": "met", "least_change_taken_as_resolved": "12%"}, "Young's modulus": {"bar": "missed, with an error in a change of 21% (23% among films), against a bar of 11% and 64% for predicting no change", "least_change_taken_as_resolved": "26%"}, "refractive index": {"bar": "missed, with an error in a change of 4.1% among films, against a bar of 3.5% and 19% for predicting no change", "least_change_taken_as_resolved": "7%"}, "dielectric constant κ": {"bar": "missed, with an error in a change of 37% (45% among films), against a bar of 15% and 90% for predicting no change", "least_change_taken_as_resolved": "57%"}, "Tauc gap": {"bar": "missed, with an error in a change of 23%, against a bar of 9% and 39% for predicting no change", "least_change_taken_as_resolved": "26%"}, "mean bond length": {"bar": "missed, with an error in a change of 2.7% among films, against a bar of 2% and 22% for predicting no change", "least_change_taken_as_resolved": "4%"}, "mean coordination number": {"bar": "missed, with an error in a change of 13% (15% among films), against a bar of 10% and 69% for predicting no change", "least_change_taken_as_resolved": "17%"}}}, "atoms_in_the_cell": {"Al": 24, "Hf": 13, "O": 62}, "density_g_per_cm3": 6.019, "youngs_modulus_gpa": 170.353, "mean_coordination": 5.216, "mean_bond_length_angstrom": 1.933, "formation_energy_ev_per_atom": -3.416, "static_dielectric_constant": 13.926, "refractive_index": 1.87, "tauc_gap_ev": 5.819, "bulk_modulus_gpa": 150.601, "shear_modulus_gpa": 64.947, "electronic_dielectric_constant": 3.422, "hse06_gap_between_levels_at_gamma_ev": 5.525, "failures": [], "structure_from_the_learned_potential": {"cubic_cell_side_angstrom": 10.308, "positions_angstrom": {"Al": [[1.207, 7.486, 5.538], [0.402, 8.75, 0.987], [9.249, 5.192, 6.719], [10.186, 1.517, 8.723], [2.07, 2.465, 0.065], [2.654, 1.308, 3.966], [6.728, 0.746, 6.68], [9.154, 6.103, 1.332], [1.442, 4.679, 1.896], [7.815, 0.226, 9.518], [6.746, 1.736, 3.546], [9.945, 4.447, 9.633], [5.135, 9.61, 8.938], [1.176, 4.139, 5.036], [9.755, 6.077, 4.222], [9.339, 9.197, 3.775], [2.793, 8.888, 2.99], [6.914, 5.331, 3.54], [2.347, 1.251, 7.211], [7.639, 2.908, 7.972], [9.447, 9.557, 6.89], [7.211, 3.824, 0.886], [6.171, 8.546, 2.912], [4.066, 9.995, 5.94]], "Hf": [[4.72, 3.295, 5.444], [5.849, 5.207, 8.153], [9.773, 1.648, 1.669], [3.613, 7.124, 0.581], [4.509, 3.974, 2.282], [2.178, 5.04, 8.003], [4.606, 0.891, 1.725], [7.198, 7.297, 10.048], [2.013, 8.324, 8.336], [4.844, 2.381, 9.044], [9.67, 1.854, 5.252], [6.948, 7.697, 5.838], [4.045, 6.6, 5.082]], "O": [[9.158, 2.935, 8.924], [3.057, 9.951, 4.464], [6.395, 3.722, 4.219], [8.56, 1.666, 3.553], [3.12, 5.305, 1.528], [6.764, 7.741, 1.509], [2.353, 6.561, 9.399], [4.39, 8.397, 2.282], [5.37, 6.387, 9.884], [0.805, 4.99, 3.489], [4.061, 2.301, 3.439], [6.781, 9.144, 9.372], [2.492, 7.541, 4.249], [9.258, 7.739, 0.744], [6.214, 4.971, 1.907], [9.221, 0.052, 8.457], [1.395, 2.945, 1.693], [6.054, 0.086, 2.823], [6.137, 2.46, 1.892], [3.835, 2.706, 0.682], [1.95, 8.054, 1.604], [8.335, 6.194, 5.462], [8.144, 1.869, 6.544], [8.358, 0.743, 0.713], [10.268, 7.759, 4.156], [7.723, 4.586, 7.476], [5.66, 3.021, 7.239], [3.444, 1.609, 5.868], [9.815, 10.137, 5.235], [5.964, 6.76, 4.081], [1.354, 3.761, 9.372], [8.83, 3.352, 1.319], [6.868, 1.364, 8.559], [2.73, 0.398, 2.259], [3.971, 4.337, 8.653], [4.975, 8.404, 5.649], [0.928, 9.098, 9.678], [0.38, 8.316, 6.938], [0.633, 1.504, 7.123], [3.834, 8.587, 9.404], [5.065, 5.35, 6.312], [5.165, 0.071, 7.351], [2.914, 1.776, 8.772], [2.688, 9.816, 7.132], [8.556, 5.752, 2.946], [10.182, 9.883, 2.348], [2.513, 4.05, 6.214], [10.28, 5.408, 8.156], [9.801, 3.792, 5.686], [7.661, 9.431, 6.6], [2.639, 6.895, 6.738], [4.977, 0.588, 10.124], [6.398, 3.643, 9.622], [1.223, 2.3, 4.385], [3.922, 4.802, 4.051], [0.301, 5.362, 0.79], [6.806, 7.011, 7.776], [0.518, 5.858, 5.709], [8.168, 5.415, 10.307], [0.661, 1.354, 10.272], [7.652, 8.681, 4.011], [5.962, 1.317, 5.145]]}}, "structure_relaxed_by_dft": {"cubic_cell_side_angstrom": 10.299, "positions_angstrom": {"Al": [[1.202, 7.483, 5.534], [0.399, 8.745, 0.984], [9.244, 5.194, 6.719], [10.183, 1.521, 8.721], [2.082, 2.448, 0.064], [2.648, 1.311, 3.951], [6.716, 0.753, 6.672], [9.149, 6.094, 1.333], [1.446, 4.679, 1.89], [7.814, 0.228, 9.515], [6.74, 1.75, 3.544], [9.933, 4.442, 9.627], [5.135, 9.594, 8.926], [1.173, 4.14, 5.03], [9.74, 6.068, 4.222], [9.327, 9.192, 3.777], [2.781, 8.883, 2.984], [6.899, 5.331, 3.524], [2.343, 1.248, 7.2], [7.626, 2.909, 7.975], [9.429, 9.549, 6.89], [7.207, 3.808, 0.885], [6.17, 8.552, 2.911], [4.056, 9.982, 5.932]], "Hf": [[4.713, 3.291, 5.435], [5.845, 5.2, 8.152], [9.787, 1.656, 1.684], [3.622, 7.116, 0.579], [4.505, 3.965, 2.264], [2.182, 5.028, 8.006], [4.598, 0.879, 1.725], [7.202, 7.292, 10.04], [2.007, 8.31, 8.328], [4.845, 2.357, 9.02], [9.658, 1.855, 5.254], [6.934, 7.691, 5.836], [4.03, 6.58, 5.082]], "O": [[9.15, 2.934, 8.921], [3.054, 9.948, 4.455], [6.389, 3.72, 4.202], [8.554, 1.664, 3.553], [3.118, 5.298, 1.516], [6.75, 7.726, 1.515], [2.358, 6.548, 9.388], [4.386, 8.403, 2.273], [5.362, 6.376, 9.883], [0.798, 4.987, 3.481], [4.056, 2.298, 3.428], [6.781, 9.136, 9.368], [2.489, 7.541, 4.247], [9.246, 7.731, 0.73], [6.208, 4.967, 1.894], [9.212, 0.064, 8.445], [1.408, 2.944, 1.692], [6.053, 0.094, 2.836], [6.133, 2.456, 1.889], [3.839, 2.686, 0.679], [1.942, 8.042, 1.6], [8.33, 6.198, 5.468], [8.133, 1.876, 6.541], [8.371, 0.75, 0.713], [10.253, 7.751, 4.151], [7.722, 4.589, 7.478], [5.675, 3.024, 7.228], [3.441, 1.611, 5.859], [9.797, 10.127, 5.238], [5.953, 6.753, 4.082], [1.354, 3.746, 9.368], [8.832, 3.352, 1.326], [6.86, 1.356, 8.552], [2.713, 0.396, 2.251], [3.971, 4.314, 8.642], [4.964, 8.396, 5.65], [0.922, 9.094, 9.665], [0.369, 8.304, 6.934], [0.63, 1.516, 7.114], [3.832, 8.573, 9.386], [5.053, 5.344, 6.314], [5.145, 0.091, 7.35], [2.91, 1.762, 8.764], [2.674, 9.804, 7.112], [8.543, 5.749, 2.945], [10.173, 9.871, 2.352], [2.526, 4.05, 6.192], [10.279, 5.404, 8.152], [9.787, 3.795, 5.682], [7.642, 9.428, 6.598], [2.626, 6.879, 6.737], [4.975, 0.572, 10.118], [6.4, 3.622, 9.608], [1.212, 2.301, 4.371], [3.923, 4.801, 4.032], [0.306, 5.362, 0.782], [6.798, 7.012, 7.783], [0.519, 5.852, 5.703], [8.163, 5.401, 10.297], [0.669, 1.345, 10.267], [7.643, 8.674, 4.015], [5.955, 1.33, 5.142]]}}, "run_times": ["melt and quench on the learned potential PET-MAD-S 1.6, 6 runs (99 to 102 atoms): 6,459 to 9,044 s each on 4 vCPUs (AMD EPYC).", "r²SCAN+rVV10 relaxation in VASP, 6 runs (99 to 102 atoms): 198 to 369 s each on 16 vCPUs (AMD EPYC, Intel Xeon).", "r²SCAN response to a field in VASP, 4 runs (99 to 102 atoms): 593 to 1,551 s each on 16 vCPUs (AMD EPYC, Intel Xeon).", "r²SCAN+rVV10 force constants in VASP, 4 runs (99 to 102 atoms): 431 to 593 s each on 16 vCPUs (AMD EPYC, Intel Xeon).", "r²SCAN+rVV10 elastic constants in VASP, 6 runs (99 to 102 atoms): 603 to 1,334 s each on 16 vCPUs (AMD EPYC, Intel Xeon).", "HSE06 levels in VASP, 4 runs (99 to 102 atoms): 114 to 205 s each on 16 vCPUs (AMD EPYC).", "r²SCAN optical spectrum in VASP, 4 runs (99 to 102 atoms): 380 to 662 s each on 16 vCPUs (AMD EPYC, Intel Xeon)."]}